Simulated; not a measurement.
{"material": "Hf0.5Zr0.5O2 with Pr on 6.25% of the cation sites and compensating vacancies on 1.56% of the O sites, stress-free", "wanted": "its permittivity, stiffness and piezoelectric constants", "series": ["Hf0.5Zr0.5O2 with 2 X on cation sites and 1 anion vacancy, in a cell of 32 formula units, stress-free: the element X changes", "Fluorite oxides with 2 Pr on cation sites and 1 anion vacancy, in a cell of 32 formula units, stress-free: the host changes", "Hf0.5Zr0.5O2 with 2n Pr on cation sites and n anion vacancies, in a cell of 32 formula units, stress-free: the number n changes"], "method": "Plane-wave PAW DFT in our DFT code, at 0 K, in a neutral periodic cell of 32 formula units, Hf15Zr15Pr2O63, with a smooth cutoff centred at 570 eV (510 in HSE06). Structures were searched with the learned potential PET-MAD, and relaxed on the forces of r²SCAN+rVV10. The cations are in one fixed quasi-random arrangement. Vacancies and guest anions are on the lowest sites that a search of each stress-free phase found. The search for the tetragonal phase leans against forms in which Hf and Zr lose their eighth bond, so such a form can lie lower. The cell's edges are relaxed and its angles held, but for the monoclinic one. The 4f shell of Pr is held in the core. Values in r²SCAN, PBEsol, LDA and HSE06 are each relaxed again in that functional, on its own lattice. Gaps are between the last filled and the first empty level on four k-points that include Γ, after a search for lower electronic states. Optical permittivities and Born charges are by perturbation theory, on k-points that our DFT code refines. The ions' harmonic response, the stiffness and the Berry phases are by finite differences on the k-point (¼, ¼, ¼), and in HSE06 on those four points.", "definitions": "Permittivities are relative and at fixed strain, stiffnesses are at fixed field, and piezoelectric constants are the proper ones. All are those of one domain, with no part from moving walls, hopping defects or a change of phase. Axes 1, 2 and 3 are x, y and z, which lie along or near each cell's a, b and c. In the polar phase a is the long axis, and c points along the polarisation as counted from the fluorite structure. The tetragonal phase has a cell like the fluorite's, and its fourfold axis is that of its largest shift, which is usually a. d33f is along c, with the plane across it clamped. A mean is a third of the trace. The effective polar frequency is that at which one vibration with all the Born charges' strength would give the ions' part of the permittivity. The shifts are means along axis 3, for a field or a strain along it, and linearity is tested only there. Coordinations are Hoppe's effective ones.", "known_errors": ["Mean errors of r²SCAN+rVV10 against measurements at room temperature, with marks that were set beforehand: monoclinic and polar fluorites' static permittivity, 17% on 4 values (mark 25%); bulk yttria-stabilised zirconia's static permittivity, 21% on 4 values (mark 20%) and 44% on 1 change with doping, which misses; doped tetragonal and cubic films' static permittivity, 41% on 6 values (mark 25%), which misses; yttria-stabilised zirconia's optical permittivity, 9% on 1 value (mark 10%).", "For HfO2 and its alloys alone, the sizes were off by these amounts: static permittivity −31 to +145% (8 values).", "For ZrO2 and its alloys alone, the sizes were off by these amounts: static permittivity −11 to +27% (6 values); optical permittivity +9% (1 value).", "Laboratories differ by up to about half on these permittivities. Stiffnesses, piezoelectric constants, strained films and uncompensated vacancies weren't checked against measurements.", "Against denser k-meshes, in one or two doped cells, the semilocal permittivities, stiffnesses and e33 moved by 0.2% at most, and the shears' e by under 2%, but the one k-point splits tetragonal HfO2's two equal principal values by up to 6%.", "In 16 polar cells VASP, along our DFT code's patterns of shifts, differed on average by 2.9% in the ions' part of ε33, 3.7% in e33 and 0.6% in C33.", "In 3 doped hafnias, the standard deviation between two or three quasi-random arrangements was 0 to 2% in the monoclinic phase's mean static permittivity, 1 to 5% in the polar one's, 18 to 39% in the tetragonal one's and 7 to 43% in e33.", "In 5 doped zirconias, the standard deviation between two or three quasi-random arrangements was 0 to 1% in the monoclinic phase's mean static permittivity, 1 to 10% in the polar one's, 2 to 7% in the tetragonal one's and 3 to 32% in e33."], "doubts": ["Some of these results are doubtful; see the notes after them."], "phases": {"polar orthorhombic (Pca2₁)": {"mean_static_permittivity": {"r²SCAN+rVV10": 23.6, "r²SCAN": 24.4, "PBEsol": 24.9, "LDA": 23.4, "HSE06": 23.5}, "static_permittivity_11_22_33": {"r²SCAN+rVV10": [20.6, 24.6, 25.6], "r²SCAN": [21.2, 25.7, 26.3], "PBEsol": [21.7, 26.6, 26.4], "LDA": [20.5, 24.9, 24.9], "HSE06": [20.4, 24.6, 25.5]}, "mean_optical_permittivity": {"r²SCAN+rVV10": 4.85, "r²SCAN": 4.83, "PBEsol": 5.28, "LDA": 5.28, "HSE06": 4.51}, "e33_C_per_m2": {"r²SCAN+rVV10": -1.6, "r²SCAN": -1.43, "PBEsol": -1.51, "LDA": -1.72, "HSE06": -1.38}, "e31_C_per_m2": {"r²SCAN+rVV10": -1.56, "r²SCAN": -1.8, "PBEsol": -1.45, "LDA": -1.13, "HSE06": -1.85}, "e32_C_per_m2": {"r²SCAN+rVV10": -1.75, "r²SCAN": -1.72, "PBEsol": -1.63, "LDA": -1.6, "HSE06": -1.63}, "e15_C_per_m2": {"r²SCAN+rVV10": -0.26, "r²SCAN": -0.33, "PBEsol": -0.25, "LDA": -0.16, "HSE06": -0.37}, "e24_C_per_m2": {"r²SCAN+rVV10": 0.64, "r²SCAN": 0.63, "PBEsol": 0.68, "LDA": 0.71, "HSE06": 0.54}, "d33_pm_per_V": {"r²SCAN+rVV10": -2.8, "r²SCAN": -2.1, "PBEsol": -2.8, "LDA": -3.7, "HSE06": -1.9}, "d31_pm_per_V": {"r²SCAN+rVV10": -2.2, "r²SCAN": -3.6, "PBEsol": -2.1, "LDA": -0.5, "HSE06": -4.1}, "d32_pm_per_V": {"r²SCAN+rVV10": -3.0, "r²SCAN": -2.8, "PBEsol": -2.9, "LDA": -2.8, "HSE06": -2.3}, "d15_pm_per_V": {"r²SCAN+rVV10": -3.2, "r²SCAN": -4.4, "PBEsol": -3.3, "LDA": -1.9, "HSE06": -5.0}, "d24_pm_per_V": {"r²SCAN+rVV10": 7.4, "r²SCAN": 7.4, "PBEsol": 8.5, "LDA": 8.4, "HSE06": 6.2}, "d33f_pm_per_V": {"r²SCAN+rVV10": -4.53, "r²SCAN": -4.01, "PBEsol": -4.4, "LDA": -4.87, "HSE06": -3.72}, "C11_C22_C33_GPa": {"r²SCAN+rVV10": [361, 369, 365], "r²SCAN": [339, 369, 368], "PBEsol": [348, 357, 353], "LDA": [383, 375, 364], "HSE06": [333, 380, 379]}, "C23_C13_C12_GPa": {"r²SCAN+rVV10": [122, 111, 142], "r²SCAN": [122, 103, 132], "PBEsol": [121, 111, 139], "LDA": [129, 127, 158], "HSE06": [124, 99, 129]}, "C44_C55_C66_GPa": {"r²SCAN+rVV10": [87, 81, 115], "r²SCAN": [85, 75, 110], "PBEsol": [81, 76, 109], "LDA": [86, 84, 118], "HSE06": [88, 73, 110]}, "Hill_bulk_and_shear_moduli_GPa": {"r²SCAN+rVV10": [205, 103], "r²SCAN": [198, 100], "PBEsol": [200, 97], "LDA": [216, 103], "HSE06": [199, 101]}, "gap_eV": {"r²SCAN+rVV10": 3.86, "r²SCAN": 3.9, "PBEsol": 3.41, "LDA": 3.38, "HSE06": 4.98}, "lattice_constants_A": {"r²SCAN+rVV10": [5.278, 5.063, 5.102], "r²SCAN": [5.294, 5.076, 5.118], "PBEsol": [5.268, 5.058, 5.095], "LDA": [5.222, 5.02, 5.053], "HSE06": [5.286, 5.071, 5.113]}, "what_explains_them_in_r²SCAN+rVV10": {"volume_per_cation_site_A3": 34.09, "density_g_per_cm3": 8.122, "by_element": {"Pr": {"coordination": 6.5, "bond_A": 2.363, "bader_charge_e": 2.21, "mean_born_charge_e": 4.18, "shift_against_O_pm_per_MV_per_cm": 1.1, "shift_against_O_pm_per_percent_of_strain": -2.22}, "Hf": {"coordination": 6.7, "bond_A": 2.132, "bader_charge_e": 2.73, "mean_born_charge_e": 5.23, "shift_against_O_pm_per_MV_per_cm": 0.85, "shift_against_O_pm_per_percent_of_strain": -1.12}, "Zr": {"coordination": 6.6, "bond_A": 2.141, "bader_charge_e": 2.68, "mean_born_charge_e": 5.29, "shift_against_O_pm_per_MV_per_cm": 0.88, "shift_against_O_pm_per_percent_of_strain": -1.11}, "O": {"coordination": 3.3, "bond_A": 2.141, "bader_charge_e": -1.36, "mean_born_charge_e": -2.64}}, "largest_shear_stress_that_the_held_shape_leaves_GPa": 0.5, "anions'_mean_polar_shift_A": 0.278, "vacancies'_and_guest_anions'_sites": [{"what": "anion vacancy", "bonded_sites": ["Hf", "Pr", "Zr"], "nearest_dopant_A": 2.0}], "effective_polar_frequency_per_cm": 297, "ions'_part_of_the_permittivity_33": {"linear": 20.8, "between fields of ±1 MV/cm": 20.8}, "with_the_ions_clamped": {"e33_C_per_m2": 0.6, "C33_GPa": 423}, "ions'_part_of_e33_C_per_m2": {"linear": -2.19, "between strains of ±0.5%": -2.2}}}, "tetragonal (P4₂/nmc)": {"mean_static_permittivity": {"r²SCAN+rVV10": 53.0, "PBEsol": 52.8, "LDA": 42.7}, "static_permittivity's_principal_values": {"r²SCAN+rVV10": [21.8, 48.7, 88.6], "PBEsol": [23.4, 53.3, 81.8], "LDA": [23.5, 45.2, 59.4]}, "mean_optical_permittivity": {"r²SCAN+rVV10": 4.88, "PBEsol": 5.31, "LDA": 5.33}, "Hill_bulk_and_shear_moduli_GPa": {"r²SCAN+rVV10": [195, 57]}, "gap_eV": {"r²SCAN+rVV10": 4.51, "PBEsol": 4.04, "LDA": 4.04}, "lattice_constants_A": {"r²SCAN+rVV10": [5.205, 5.109, 5.102], "PBEsol": [5.189, 5.102, 5.093], "LDA": [5.128, 5.06, 5.056]}, "share_of_Hf_and_Zr_with_eight_bonds_of_those_that_vacancies_allow": {"r²SCAN+rVV10": 0.69, "PBEsol": 0.69, "LDA": 0.72}, "no_value": {"r²SCAN": "It relaxed to a structure nearer to the polar phase. It ended 0.14 Å rms from the pure polar phase, with 0 atoms over 0.7 Å from its sites, and 14% of the way to the tetragonal phase.", "HSE06": "It relaxed to a structure nearer to the polar phase. It ended 0.14 Å rms from the pure polar phase, with 0 atoms over 0.7 Å from its sites, and 16% of the way to the tetragonal phase."}, "what_explains_them_in_r²SCAN+rVV10": {"volume_per_cation_site_A3": 33.92, "density_g_per_cm3": 8.163, "by_element": {"Pr": {"coordination": 7.2, "bond_A": 2.393, "bader_charge_e": 2.23, "mean_born_charge_e": 4.2, "shift_against_O_pm_per_MV_per_cm": 1.34}, "Hf": {"coordination": 6.4, "bond_A": 2.127, "bader_charge_e": 2.73, "mean_born_charge_e": 5.26, "shift_against_O_pm_per_MV_per_cm": 2.11}, "Zr": {"coordination": 6.7, "bond_A": 2.157, "bader_charge_e": 2.69, "mean_born_charge_e": 5.36, "shift_against_O_pm_per_MV_per_cm": 1.98}, "O": {"coordination": 3.3, "bond_A": 2.151, "bader_charge_e": -1.36, "mean_born_charge_e": -2.66}}, "largest_shear_stress_that_the_held_shape_leaves_GPa": 0.7, "anions'_mean_tetragonal_shift_along_a_b_c_A": [0.26, 0.02, 0.06], "vacancies'_and_guest_anions'_sites": [{"what": "anion vacancy", "bonded_sites": ["Hf", "Pr", "Zr", "Zr"], "nearest_dopant_A": 2.1}], "effective_polar_frequency_per_cm": 186, "ions'_part_of_the_permittivity_33": {"linear": 47.8, "between fields of ±1 MV/cm": 48.7}}}, "monoclinic (P2₁/c)": {"mean_static_permittivity": {"r²SCAN+rVV10": 18.7, "r²SCAN": 19.2, "PBEsol": 19.6, "LDA": 18.6, "HSE06": 18.5}, "static_permittivity's_principal_values": {"r²SCAN+rVV10": [15.6, 19.5, 21.1], "r²SCAN": [16.0, 20.0, 21.6], "PBEsol": [16.3, 20.4, 22.2], "LDA": [15.4, 19.3, 21.0], "HSE06": [15.7, 19.0, 20.7]}, "mean_optical_permittivity": {"r²SCAN+rVV10": 4.69, "r²SCAN": 4.65, "PBEsol": 5.07, "LDA": 5.09, "HSE06": 4.34}, "Hill_bulk_and_shear_moduli_GPa": {"r²SCAN+rVV10": [171, 90]}, "gap_eV": {"r²SCAN+rVV10": 4.06, "r²SCAN": 4.08, "PBEsol": 3.59, "LDA": 3.57, "HSE06": 5.2}, "lattice_constants_A": {"r²SCAN+rVV10": [5.306, 5.146, 5.234], "r²SCAN": [5.343, 5.17, 5.232], "PBEsol": [5.312, 5.148, 5.221], "LDA": [5.254, 5.102, 5.188], "HSE06": [5.345, 5.176, 5.215]}, "what_explains_them_in_r²SCAN+rVV10": {"angles_deg": [90.0, 90.0, 98.8], "volume_per_cation_site_A3": 35.3, "density_g_per_cm3": 7.843, "by_element": {"Pr": {"coordination": 6.8, "bond_A": 2.351, "bader_charge_e": 2.22, "mean_born_charge_e": 4.11, "shift_against_O_pm_per_MV_per_cm": 0.56}, "Hf": {"coordination": 6.6, "bond_A": 2.127, "bader_charge_e": 2.72, "mean_born_charge_e": 5.18, "shift_against_O_pm_per_MV_per_cm": 0.56}, "Zr": {"coordination": 6.5, "bond_A": 2.137, "bader_charge_e": 2.67, "mean_born_charge_e": 5.2, "shift_against_O_pm_per_MV_per_cm": 0.55}, "O": {"coordination": 3.4, "bond_A": 2.139, "bader_charge_e": -1.35, "mean_born_charge_e": -2.6}}, "largest_shear_stress_that_the_held_shape_leaves_GPa": 0.6, "vacancies'_and_guest_anions'_sites": [{"what": "anion vacancy", "bonded_sites": ["Hf", "Zr", "Zr"], "nearest_dopant_A": 4.3}], "effective_polar_frequency_per_cm": 337, "ions'_part_of_the_permittivity_33": {"linear": 14.7, "between fields of ±1 MV/cm": 14.7}}}}, "changes": {"from": "Hf0.5Zr0.5O2, stress-free", "the polar phase's mean static permittivity": {"r²SCAN+rVV10": 0.7, "r²SCAN": 0.8, "PBEsol": 0.7, "LDA": 0.7, "HSE06": 0.8, "methods_agree_on_the_sign": "yes"}, "the polar phase's e33, in C/m²": {"r²SCAN+rVV10": -0.08, "r²SCAN": -0.06, "PBEsol": -0.07, "LDA": -0.11, "HSE06": -0.03, "methods_agree_on_the_sign": "yes"}, "the polar phase's d33 with its plane clamped, in pm/V": {"r²SCAN+rVV10": -0.65, "r²SCAN": -0.53, "PBEsol": -0.58, "LDA": -0.71, "HSE06": -0.4, "methods_agree_on_the_sign": "yes"}, "the tetragonal phase's mean static permittivity": {"r²SCAN+rVV10": -7.2, "PBEsol": -10.6, "LDA": -3.5, "methods_agree_on_the_sign": "yes"}, "the monoclinic phase's mean static permittivity": {"r²SCAN+rVV10": 0.2, "r²SCAN": 0.4, "PBEsol": 0.2, "LDA": 0.1, "HSE06": 0.4, "methods_agree_on_the_sign": "too close to tell"}}, "r²SCAN+rVV10_structure_of_the_polar_phase": {"cell_A": [[10.556, 0.0, 0.0], [0.0, 10.126, 0.0], [0.0, 0.0, 10.205]], "fractional_positions": {"Pr": "0.9922 0.9980 0.9952; 0.7557 0.5028 0.7500", "Hf": "0.9846 0.9901 0.5004; 0.0199 0.7573 0.2488; 0.9838 0.4896 0.4971; 0.0132 0.2598 0.7482; 0.7361 0.7604 0.4941; 0.7341 0.2562 0.4997; 0.4981 0.7632 0.7403; 0.5148 0.7582 0.2479; 0.4860 0.4890 0.0049; 0.4867 0.4875 0.5042; 0.5148 0.2532 0.7516; 0.2670 0.9909 0.2487; 0.2375 0.7544 0.9992; 0.2335 0.7578 0.4963; 0.2342 0.2626 0.0046", "Zr": "0.0197 0.7528 0.7450; 0.9880 0.4892 0.9998; 0.0176 0.2617 0.2535; 0.7639 0.9858 0.7436; 0.7670 0.9947 0.2560; 0.7389 0.7671 0.0181; 0.7660 0.4908 0.2505; 0.7336 0.2578 0.0024; 0.4842 0.9919 0.9979; 0.4833 0.9931 0.4973; 0.5155 0.2584 0.2514; 0.2595 0.9916 0.7503; 0.2674 0.4859 0.7493; 0.2691 0.4922 0.2535; 0.2340 0.2558 0.5001", "O": "0.8544 0.8387 0.8666; 0.8841 0.8503 0.6211; 0.8698 0.8551 0.3763; 0.8778 0.8472 0.1340; 0.9489 0.5863 0.8170; 0.8254 0.5947 0.5486; 0.9384 0.5863 0.3089; 0.8099 0.5841 0.0467; 0.8732 0.3403 0.8790; 0.8837 0.3533 0.6213; 0.8650 0.3561 0.3764; 0.8842 0.3608 0.1287; 0.9272 0.0856 0.7903; 0.8110 0.0816 0.5574; 0.9363 0.0903 0.3207; 0.8071 0.0952 0.0820; 0.6132 0.8585 0.8736; 0.6281 0.8869 0.6237; 0.6144 0.8904 0.3754; 0.6312 0.9002 0.1281; 0.5854 0.6447 0.5933; 0.6866 0.6641 0.3152; 0.5716 0.6563 0.0740; 0.6084 0.3805 0.8818; 0.6262 0.3789 0.6208; 0.6188 0.3966 0.3759; 0.6329 0.3937 0.1275; 0.6757 0.1440 0.8281; 0.5678 0.1515 0.5751; 0.6802 0.1604 0.3247; 0.5605 0.1597 0.0729; 0.3635 0.8548 0.8713; 0.3786 0.8561 0.6185; 0.3647 0.8545 0.3704; 0.3884 0.8552 0.1210; 0.4591 0.5894 0.8256; 0.3283 0.5958 0.5759; 0.4382 0.5931 0.3282; 0.3232 0.5914 0.0733; 0.3658 0.3558 0.8756; 0.3846 0.3532 0.6260; 0.3696 0.3574 0.3782; 0.3831 0.3549 0.1268; 0.4298 0.0860 0.8182; 0.3160 0.0904 0.5718; 0.4330 0.0898 0.3206; 0.3151 0.0879 0.0688; 0.1240 0.8777 0.8646; 0.1336 0.8929 0.6187; 0.1163 0.8941 0.3740; 0.1452 0.8831 0.1299; 0.1963 0.6517 0.8215; 0.0747 0.6542 0.5671; 0.1854 0.6589 0.3214; 0.0666 0.6617 0.0669; 0.1194 0.3894 0.8763; 0.1341 0.3925 0.6270; 0.1189 0.3951 0.3772; 0.1382 0.4051 0.1272; 0.1733 0.1510 0.8321; 0.0667 0.1592 0.5686; 0.1866 0.1586 0.3219; 0.0736 0.1794 0.0816"}}, "notes_on_the_results": {"doubts": ["In every method the tetragonal cell has distorted with the cell's own period, and only 69 to 72% of the Hf and Zr that could have eight bonds keep them. That can halve its permittivity."]}, "run_times": ["one phase's search with PET-MAD, and its r²SCAN+rVV10 relaxations in our DFT code, 6 runs (95 atoms): 579 to 2,063 s each on 8 vCPUs (AMD EPYC, Intel Xeon).", "r²SCAN+rVV10 relaxations and responses to fields and strains, for 3 phases, in our DFT code (95 atoms): 3,977 s on 16 vCPUs (AMD EPYC).", "the phases relaxed again in r²SCAN, in our DFT code, with steps from PET-MAD (95 atoms): 387 s on 8 vCPUs (Intel Xeon).", "r²SCAN relaxations and responses to fields and strains, for 2 phases, in our DFT code (95 atoms): 1,302 s on 16 vCPUs (AMD EPYC).", "the phases relaxed again in PBEsol, in our DFT code, with steps from PET-MAD (95 atoms): 269 s on 8 vCPUs (Intel Xeon).", "PBEsol relaxations and responses to fields and strains, for 3 phases, in our DFT code (95 atoms): 1,382 s on 16 vCPUs (Intel Xeon).", "the phases relaxed again in LDA, in our DFT code, with steps from PET-MAD (95 atoms): 190 s on 8 vCPUs (Intel Xeon).", "LDA relaxations and responses to fields and strains, for 3 phases, in our DFT code (95 atoms): 1,341 s on 16 vCPUs (AMD EPYC).", "HSE06 relaxations and responses to fields and strains, for 3 phases, in our DFT code (95 atoms): 473 s on one H100."]}